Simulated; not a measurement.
{"material": "amorphous B₃₉N₂₂H₂₁Si₁₈ at 2.018 g/cm³", "family": "covalent amorphous films", "design": {"base": "B", "second": "Si", "second_percent": 18, "third": "N", "third_percent": 22, "fourth": "H", "fourth_percent": 21, "packing": 79}, "nominal_atomic_percent": {"B": 39.0, "H": 21.0, "N": 22.0, "Si": 18.0}, "method": "One cell of this glass, which learned potentials quenched from the melt and DFT then relaxed. One cell's values scatter about the glass's. Springs hindered gas molecules from forming while it was hot, and where there is Si they also hinder any O from bonding to C or H. The density is an input. So fast a quench leaves far more dangling bonds than a real film has, and the composition may really crystallise or unmix. VASP then calculated the cells in r²SCAN+rVV10 at one k-point, without spin. A cell counts as relaxed if no force is over 0.15 eV/Å. A learned potential proposes how the ions follow a strain or a field, and directions in which it slides are pinned. That can leave one cell's modulus a fifth too high. The moduli are Voigt's averages, an upper bound. Neighbours are counted within 0.4 Å of the sum of their covalent radii but not across four-membered rings, and their means are over the atoms other than hydrogen. The mean bond length averages each kind of bond's median, and leaves out bonds to hydrogen. The formation energy is from the elements' crystals and molecules, whose runs had their own cutoff and k-meshes, with no correction. The electrons' responses are plain r²SCAN's. The spectrum is of independent electrons on a finer mesh, with the empty bands raised by HSE06's shift. The index is at 633 nm, from ε∞ in a finite field, with that spectrum's dispersion. A defect's absorption can pull a cell's index below √ε∞.", "check_against_measurements": {"summary": "Against measurements on deposited films, at their measured densities, this method's mean error, and its root-mean-square error in a change, were: Young's modulus 15% high and 31% (9 cases, and 4 with no value); index 31% high and 76% (10 cases, and 7 with no value); dielectric constant κ 4% low and 23% (13 cases, and 1 with no value). Over amorphous materials of all sorts, they were 1% high and 2% for 50 bond lengths, and 1% high and 13% for 53 coordination numbers. The index did no better than predicting no change. No formation energy or thermal conductivity was compared.", "properties": {"Young's modulus": {"bar": "missed, with an error in a change of 31%, against a bar of 22% and 143% for predicting no change", "least_change_taken_as_resolved": "37%"}, "dielectric constant κ": {"bar": "missed, with an error in a change of 23%, against a bar of 15% and 40% for predicting no change", "least_change_taken_as_resolved": "27%"}, "mean bond length": {"bar": "missed, with an error in a change of 2.7% among films, against a bar of 2% and 22% for predicting no change", "least_change_taken_as_resolved": "4%"}, "mean coordination number": {"bar": "missed, with an error in a change of 13% (15% among films), against a bar of 10% and 69% for predicting no change", "least_change_taken_as_resolved": "17%"}}, "failed": {"refractive index": "an error in a change of 76%, against a bar of 3.5% and 18% for predicting no change"}}, "caution": "Some of these results are doubtful; see the notes after them.", "atoms_in_the_cell": {"B": 47, "H": 25, "N": 26, "Si": 21}, "density_g_per_cm3": 2.018, "youngs_modulus_gpa": 110.559, "mean_coordination": 4.0, "mean_bond_length_angstrom": 1.766, "formation_energy_ev_per_atom": -0.369, "pressure_gpa": -0.25, "bulk_modulus_gpa": 78.594, "shear_modulus_gpa": 43.68, "failures": [], "structure_from_the_learned_potential": {"cubic_cell_side_angstrom": 10.696, "positions_angstrom": {"B": [[5.332, 9.108, 7.119], [3.299, 9.533, 0.178], [2.908, 9.571, 9.087], [7.113, 3.889, 6.309], [2.983, 6.138, 9.4], [9.889, 2.996, 3.533], [2.262, 7.699, 4.419], [9.194, 3.123, 10.362], [1.217, 8.813, 8.947], [0.056, 8.916, 4.531], [2.087, 10.35, 4.286], [4.374, 9.167, 3.92], [1.214, 7.693, 10.312], [7.978, 4.151, 7.814], [3.221, 3.649, 2.359], [10.258, 4.379, 9.674], [4.128, 0.976, 4.057], [7.628, 8.75, 1.514], [8.375, 5.811, 6.282], [7.418, 2.715, 2.946], [9.69, 1.585, 0.382], [9.348, 3.24, 8.641], [10.634, 0.696, 3.844], [5.527, 2.099, 6.51], [6.539, 8.07, 3.55], [9.291, 3.092, 6.917], [2.147, 8.428, 0.964], [8.739, 7.414, 4.59], [1.636, 9.525, 10.437], [8.839, 1.652, 9.483], [10.122, 4.322, 2.485], [4.475, 6.614, 3.851], [4.13, 8.47, 8.158], [8.252, 9.679, 4.06], [2.445, 8.561, 7.739], [4.502, 8.439, 9.948], [3.83, 8.039, 0.848], [4.534, 6.944, 8.889], [6.713, 5.843, 4.488], [4.23, 6.695, 10.547], [5.82, 2.624, 10.193], [2.31, 5.19, 4.344], [1.5, 4.072, 6.416], [2.596, 6.787, 0.443], [3.183, 6.981, 7.826], [5.65, 4.445, 2.829], [1.541, 7.18, 8.427]], "H": [[9.646, 0.438, 3.236], [9.204, 7.231, 9.475], [7.073, 7.683, 1.346], [0.07, 5.307, 2.745], [9.06, 1.229, 1.326], [5.667, 8.957, 9.987], [5.541, 6.426, 8.523], [3.328, 6.336, 6.835], [6.453, 8.689, 7.286], [0.201, 9.223, 8.5], [5.033, 8.968, 5.97], [9.728, 3.845, 6.092], [3.125, 9.11, 5.487], [9.161, 10.009, 7.594], [7.811, 8.936, 9.442], [4.879, 3.139, 9.641], [2.13, 9.139, 6.748], [2.262, 5.949, 1.23], [0.173, 7.267, 10.68], [4.999, 5.93, 0.345], [4.552, 8.085, 1.755], [8.828, 8.646, 1.437], [7.977, 5.831, 0.758], [1.643, 8.553, 2.041], [4.683, 2.012, 4.172]], "N": [[0.385, 6.606, 7.678], [3.018, 6.504, 4.098], [7.053, 4.057, 2.481], [7.613, 0.125, 4.652], [6.621, 2.603, 5.784], [0.309, 2.077, 4.011], [7.247, 5.135, 5.596], [1.356, 5.159, 5.49], [4.87, 10.486, 3.733], [4.638, 3.641, 2.201], [9.318, 8.752, 4.368], [2.723, 0.932, 4.2], [8.552, 2.519, 3.842], [2.37, 2.935, 6.072], [7.402, 7.076, 4.102], [6.559, 1.62, 2.486], [9.363, 6.518, 5.5], [0.688, 10.212, 4.274], [9.122, 1.678, 6.517], [8.503, 5.555, 7.65], [2.531, 3.949, 3.619], [2.959, 9.079, 4.442], [0.906, 7.769, 4.888], [5.1, 7.954, 3.754], [7.211, 9.287, 2.969], [5.444, 5.519, 3.767]], "Si": [[6.771, 1.055, 9.396], [0.105, 3.534, 0.786], [7.398, 3.529, 9.626], [8.028, 1.666, 5.257], [2.865, 4.099, 9.226], [5.441, 0.384, 7.513], [6.481, 0.148, 3.338], [0.326, 6.506, 5.957], [8.4, 4.734, 1.651], [1.12, 1.341, 8.422], [9.756, 6.096, 8.713], [0.8, 0.763, 10.638], [3.413, 0.804, 8.744], [5.347, 2.263, 1.316], [2.348, 2.911, 0.617], [3.644, 0.854, 0.41], [9.623, 0.702, 7.844], [1.945, 2.492, 4.46], [3.705, 2.781, 7.235], [7.058, 9.678, 10.483], [0.774, 3.625, 8.245]]}}, "structure_relaxed_by_dft": {"cubic_cell_side_angstrom": 10.696, "positions_angstrom": {"B": [[5.337, 9.075, 7.08], [3.311, 9.531, 0.213], [2.933, 9.545, 9.098], [7.153, 3.891, 6.294], [2.99, 6.099, 9.401], [9.911, 3.01, 3.54], [2.249, 7.708, 4.413], [9.209, 3.093, 10.346], [1.235, 8.804, 8.961], [0.047, 8.922, 4.536], [2.084, 10.356, 4.31], [4.373, 9.171, 3.939], [1.199, 7.702, 10.326], [8.031, 4.15, 7.784], [3.204, 3.62, 2.359], [10.248, 4.395, 9.647], [4.128, 0.972, 4.072], [7.606, 8.785, 1.49], [8.364, 5.818, 6.278], [7.43, 2.719, 2.954], [9.648, 1.56, 0.357], [9.358, 3.252, 8.625], [10.645, 0.705, 3.861], [5.542, 2.079, 6.479], [6.528, 8.064, 3.535], [9.362, 3.094, 6.881], [2.158, 8.383, 0.973], [8.736, 7.414, 4.585], [1.639, 9.524, 10.463], [8.826, 1.672, 9.432], [10.125, 4.372, 2.533], [4.46, 6.623, 3.853], [4.152, 8.43, 8.129], [8.257, 9.677, 4.045], [2.469, 8.547, 7.754], [4.496, 8.411, 9.925], [3.855, 8.031, 0.838], [4.564, 6.915, 8.872], [6.708, 5.842, 4.472], [4.239, 6.655, 10.545], [5.812, 2.677, 10.199], [2.307, 5.194, 4.334], [1.518, 4.1, 6.411], [2.597, 6.758, 0.428], [3.178, 6.946, 7.831], [5.611, 4.436, 2.857], [1.541, 7.166, 8.458]], "H": [[9.665, 0.447, 3.235], [9.174, 7.273, 9.467], [7.014, 7.746, 1.251], [0.121, 5.326, 2.794], [8.999, 1.21, 1.3], [5.655, 8.957, 10.031], [5.58, 6.398, 8.518], [3.291, 6.309, 6.828], [6.471, 8.641, 7.19], [0.217, 9.206, 8.492], [5.005, 9.037, 5.915], [9.729, 3.876, 6.049], [3.132, 9.105, 5.496], [9.167, 10.009, 7.549], [7.852, 9.008, 9.416], [4.844, 3.141, 9.642], [2.119, 9.099, 6.755], [2.267, 5.924, 1.227], [0.147, 7.302, 0.015], [4.996, 5.891, 0.371], [4.61, 8.053, 1.722], [8.804, 8.63, 1.384], [7.925, 5.932, 0.916], [1.659, 8.482, 2.06], [4.682, 2.011, 4.196]], "N": [[0.382, 6.601, 7.694], [3.006, 6.512, 4.085], [7.036, 4.076, 2.551], [7.61, 0.108, 4.662], [6.657, 2.594, 5.778], [0.316, 2.091, 4.02], [7.242, 5.135, 5.588], [1.347, 5.167, 5.475], [4.862, 10.492, 3.71], [4.622, 3.613, 2.226], [9.314, 8.75, 4.363], [2.725, 0.938, 4.228], [8.573, 2.508, 3.826], [2.396, 2.967, 6.087], [7.399, 7.074, 4.081], [6.568, 1.629, 2.484], [9.353, 6.518, 5.501], [0.684, 10.221, 4.3], [9.205, 1.69, 6.468], [8.491, 5.566, 7.65], [2.529, 3.951, 3.616], [2.955, 9.085, 4.453], [0.9, 7.774, 4.891], [5.096, 7.958, 3.757], [7.206, 9.288, 2.95], [5.426, 5.525, 3.781]], "Si": [[6.72, 1.084, 9.356], [0.062, 3.618, 0.8], [7.418, 3.516, 9.639], [8.066, 1.648, 5.239], [2.85, 4.05, 9.279], [5.442, 0.34, 7.457], [6.478, 0.153, 3.341], [0.322, 6.512, 5.966], [8.375, 4.884, 1.857], [1.134, 1.328, 8.457], [9.726, 6.121, 8.724], [0.755, 0.715, 10.651], [3.434, 0.783, 8.741], [5.354, 2.265, 1.32], [2.275, 2.855, 0.642], [3.68, 0.839, 0.416], [9.62, 0.703, 7.827], [1.952, 2.503, 4.473], [3.718, 2.781, 7.27], [7.09, 9.727, 10.472], [0.743, 3.611, 8.197]]}}, "notes_on_the_results": {"known_limit": "A later test found that the cells of amorphous B₃₉N₂₂H₂₁Si₁₈ at 2.018 g/cm³ (a packing of 79) have partly unmixed. On average, N is 40% of the atoms in a cell's richer half and 4% in the other, where a random mix would give about 28% and 16%. The means over the cells may therefore depend on their size, and needn't be a uniform film's. "}, "run_times": ["melt and quenches on learned NEPs in LAMMPS, and an anneal on PET-MAD-S 1.6, 6 runs (115 to 119 atoms): 6,173 to 7,317 s each on 4 vCPUs (AMD EPYC).", "r²SCAN+rVV10 relaxation in VASP, 6 runs (115 to 119 atoms): 376 to 942 s each on 16 vCPUs (AMD EPYC, Intel Xeon).", "r²SCAN response to a field in VASP, with no result: 2,449 s on 16 vCPUs (AMD EPYC).", "r²SCAN+rVV10 elastic constants in VASP, 6 runs (115 to 119 atoms): 674 to 1,167 s each on 16 vCPUs (AMD EPYC, Intel Xeon).", "HSE06 levels in VASP, 4 runs (115 to 117 atoms): 80 to 113 s each on 16 vCPUs (AMD EPYC).", "r²SCAN optical spectrum in VASP, 4 runs (115 to 117 atoms): 232 to 474 s each on 16 vCPUs (AMD EPYC, Intel Xeon).", "r²SCAN response to a field in VASP, 3 runs (115 to 117 atoms): 1,289 to 1,446 s each on 16 vCPUs (AMD EPYC).", "r²SCAN+rVV10 force constants in VASP, 3 runs (115 to 117 atoms): 502 to 708 s each on 16 vCPUs (AMD EPYC, Intel Xeon)."]}